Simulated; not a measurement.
{"material": "amorphous Ge₄₀Te₆₀", "family": "selector and phase-change alloys", "design": {"base": "Ge", "second": "Te", "second_percent": 60, "third": null, "third_percent": 0, "fourth": null, "fourth_percent": 0}, "nominal_atomic_percent": {"Ge": 40.0, "Te": 60.0}, "method": "One cell of this glass, which learned potentials quenched from the melt and DFT then relaxed. One cell's values scatter about the glass's. The melts were cooled under a load, which was chosen to bring six trial glasses near their measured densities. So fast a quench leaves more disorder than a real glass has, and the composition may really crystallise or unmix. VASP then calculated the cells in r²SCAN+rVV10 at one k-point, without spin. A learned potential proposes how the ions follow a strain or a field, and directions in which it slides are pinned. That can leave one cell's modulus a fifth too high. The moduli are Voigt's averages, an upper bound. Neighbours are counted within 0.4 Å of the sum of their covalent radii but not across four-membered rings, and their means are over the atoms. The mean bond length averages each kind of bond's median. The formation energy is from the elements' crystals and molecules, with no correction. The electrons' responses are plain r²SCAN's. The spectrum is of independent electrons on a finer mesh, with the empty bands raised by HSE06's shift. Tauc's line is fitted where α is 100,000 to 400,000 per cm. The index is at 1550 nm, from that spectrum alone. The index leaves out the defects' absorption, below the Tauc gap or under 0.25 eV in r²SCAN. A nearly gapless cell's index can be a fifth from the others'.", "check_against_measurements": {"summary": "Against measurements on chalcogenide films and glasses, this method's mean error, and its root-mean-square error in a change, were: density 3% low and 4% (32 cases, and 1 with no value); Young's modulus 14% low and 20% (32 cases); index 7% high and 11% (18 cases); dielectric constant κ 4% high and 24% (8 cases, and 2 with no value); Tauc gap 22% low and 29% (27 cases). Over amorphous materials of all sorts, they were 1% high and 2% for 50 bond lengths, and 1% high and 13% for 53 coordination numbers. Between like materials the Tauc gap did no better than predicting no change. There were too few cases to judge dielectric constant κ. No formation energy or thermal conductivity was compared.", "properties": {"density": {"bar": "met", "least_change_taken_as_resolved": "10%"}, "Young's modulus": {"bar": "missed, with an error in a change of 20%, against a bar of 13% and 44% for predicting no change", "least_change_taken_as_resolved": "22%"}, "refractive index": {"bar": "missed, with an error in a change of 11%, against a bar of 3.5% and 22% for predicting no change", "least_change_taken_as_resolved": "13%"}, "mean bond length": {"bar": "missed, with an error in a change of 2.7% among films, against a bar of 2% and 22% for predicting no change", "least_change_taken_as_resolved": "4%"}, "mean coordination number": {"bar": "missed, with an error in a change of 13% (15% among films), against a bar of 10% and 69% for predicting no change", "least_change_taken_as_resolved": "17%"}}, "failed": {"Tauc gap, between like materials": "an error in a change of 29%, against a bar of 9% and 24% for predicting no change"}}, "atoms_in_the_cell": {"Ge": 40, "Te": 60}, "density_g_per_cm3": 5.437, "youngs_modulus_gpa": 26.125, "mean_coordination": 2.86, "mean_bond_length_angstrom": 2.689, "formation_energy_ev_per_atom": 0.064, "bulk_modulus_gpa": 18.32, "shear_modulus_gpa": 10.348, "failures": [], "structure_from_the_learned_potential": {"cubic_cell_side_angstrom": 14.684, "positions_angstrom": {"Ge": [[5.578, 4.393, 12.555], [9.801, 4.407, 13.629], [2.589, 8.704, 0.469], [4.808, 2.906, 1.522], [0.317, 13.188, 11.126], [8.546, 2.657, 10.387], [12.344, 13.425, 12.978], [7.678, 1.279, 3.65], [13.33, 7.947, 5.265], [2.4, 2.794, 9.412], [6.697, 10.834, 11.105], [0.038, 6.221, 2.4], [1.151, 1.024, 8.147], [6.836, 7.499, 4.017], [10.652, 0.126, 6.463], [8.74, 6.182, 9.188], [5.364, 11.379, 14.385], [3.754, 13.638, 6.486], [4.348, 14.168, 2.3], [11.876, 11.287, 5.974], [8.588, 5.072, 1.104], [0.723, 7.027, 8.572], [13.512, 1.497, 7.614], [13.384, 8.877, 0.398], [4.843, 10.724, 3.733], [12.844, 0.498, 5.441], [10.972, 1.829, 2.176], [4.665, 9.747, 7.609], [0.642, 0.407, 14.227], [3.817, 12.905, 10.496], [0.355, 6.544, 13.274], [2.52, 4.553, 11.235], [6.615, 8.346, 0.627], [8.795, 11.596, 4.004], [10.111, 9.143, 12.736], [10.017, 5.776, 11.339], [9.119, 9.054, 7.143], [7.347, 14.54, 7.415], [2.309, 3.047, 1.296], [0.428, 4.541, 5.654]], "Te": [[1.864, 0.81, 5.642], [9.734, 13.388, 13.095], [14.559, 3.086, 0.252], [2.491, 4.711, 3.336], [11.025, 3.458, 10.369], [13.504, 4.08, 7.912], [6.848, 5.545, 5.701], [7.132, 9.768, 5.35], [9.556, 12.424, 6.643], [13.727, 0.728, 11.769], [4.54, 8.058, 2.892], [5.169, 1.325, 7.359], [2.162, 12.805, 12.832], [6.109, 0.731, 0.829], [12.784, 5.581, 4.137], [0.556, 9.212, 13.191], [13.35, 1.888, 3.31], [13.043, 11.516, 11.35], [0.082, 8.981, 2.618], [1.209, 7.181, 5.835], [7.523, 10.879, 1.041], [12.332, 7.183, 7.753], [9.673, 14.315, 2.666], [3.59, 2.486, 12.95], [3.121, 4.257, 7.338], [11.149, 10.201, 0.231], [9.482, 11.345, 11.192], [8.818, 1.928, 6.272], [8.881, 7.422, 2.328], [1.97, 0.56, 2.28], [9.489, 6.352, 6.544], [0.615, 9.706, 9.097], [5.7, 13.684, 4.501], [3.443, 6.562, 8.906], [10.998, 9.941, 3.961], [8.059, 7.611, 13.002], [1.375, 13.176, 8.737], [9.329, 3.652, 3.204], [4.516, 1.386, 10.141], [7.503, 8.475, 9.202], [2.651, 6.075, 14.351], [4.616, 9.137, 13.317], [5.992, 13.125, 12.537], [3.264, 9.934, 10.007], [7.772, 2.738, 12.944], [3.402, 11.84, 1.435], [2.934, 10.847, 5.7], [11.87, 7.679, 11.461], [11.651, 0.232, 8.894], [14.556, 5.115, 11.193], [11.412, 2.288, 14.313], [4.823, 3.149, 4.103], [6.916, 4.302, 9.153], [8.133, 0.126, 9.942], [6.074, 11.967, 8.618], [12.98, 6.249, 0.266], [5.921, 5.131, 0.588], [12.102, 9.916, 8.262], [13.936, 12.826, 5.42], [13.369, 13.548, 0.649]]}}, "structure_relaxed_by_dft": {"cubic_cell_side_angstrom": 14.775, "positions_angstrom": {"Ge": [[5.564, 4.295, 12.603], [9.823, 4.454, 13.758], [2.51, 8.831, 0.284], [4.874, 2.837, 1.548], [0.29, 13.393, 11.217], [8.62, 2.737, 10.375], [12.392, 13.486, 13.164], [7.778, 1.361, 3.878], [13.362, 8.064, 5.214], [2.604, 2.937, 9.485], [6.792, 10.791, 11.242], [0.154, 6.338, 2.311], [1.243, 1.185, 8.288], [6.833, 7.606, 4.038], [10.793, 0.146, 6.535], [8.877, 6.268, 9.143], [5.339, 11.318, 14.515], [3.836, 13.786, 6.597], [4.39, 14.133, 2.292], [11.93, 11.4, 5.944], [8.573, 4.975, 1.165], [0.813, 7.134, 8.553], [13.675, 1.533, 7.653], [13.473, 8.875, 0.252], [4.754, 10.734, 3.828], [12.987, 0.464, 5.506], [11.02, 1.838, 2.254], [4.823, 9.762, 7.723], [0.573, 0.431, 14.399], [3.797, 12.909, 10.598], [0.376, 6.465, 13.249], [2.715, 4.632, 11.351], [6.61, 8.299, 0.644], [8.756, 11.721, 4.057], [10.235, 9.174, 12.765], [10.077, 5.852, 11.366], [9.249, 9.209, 7.044], [7.454, 14.542, 7.561], [2.339, 2.942, 1.592], [14.769, 4.676, 5.493]], "Te": [[1.973, 0.891, 5.795], [9.774, 13.372, 13.238], [0.066, 3.177, 0.354], [2.535, 4.607, 3.613], [11.117, 3.594, 10.284], [13.077, 4.078, 7.615], [6.75, 5.772, 5.853], [7.103, 9.906, 5.415], [9.619, 12.555, 6.686], [13.691, 0.759, 11.983], [4.533, 8.076, 2.871], [5.26, 1.224, 7.472], [2.156, 12.962, 12.903], [6.065, 0.672, 0.731], [12.758, 5.747, 3.953], [0.517, 9.128, 13.038], [13.42, 1.936, 3.413], [13.174, 11.626, 11.492], [0.043, 9.121, 2.452], [1.132, 7.184, 5.749], [7.508, 10.834, 1.098], [12.326, 7.3, 7.682], [9.732, 14.419, 2.874], [3.568, 2.434, 12.95], [3.199, 4.417, 7.352], [11.293, 10.287, 0.145], [9.535, 11.388, 11.27], [8.928, 1.914, 6.403], [8.908, 7.365, 2.29], [1.992, 0.439, 2.381], [9.468, 6.51, 6.452], [0.737, 9.898, 9.038], [5.697, 13.688, 4.542], [3.514, 6.769, 8.865], [10.922, 9.991, 4.006], [8.15, 7.669, 13.041], [1.246, 13.373, 8.802], [9.383, 3.673, 3.316], [4.662, 1.437, 10.308], [7.738, 8.637, 9.233], [2.512, 6.118, 14.657], [4.656, 9.056, 13.391], [5.903, 13.047, 12.634], [3.341, 10.01, 10.135], [7.836, 2.732, 12.968], [3.349, 11.828, 1.473], [2.963, 10.706, 5.827], [11.99, 7.717, 11.47], [11.828, 0.229, 8.954], [0.047, 4.958, 11.196], [11.386, 2.38, 14.493], [4.927, 3.046, 4.112], [6.99, 4.407, 9.163], [8.293, 0.173, 10.053], [6.272, 12.011, 8.79], [13.128, 6.229, 0.19], [5.913, 5.077, 0.557], [12.362, 10.056, 8.222], [14.036, 12.856, 5.356], [13.34, 13.712, 0.789]]}}, "run_times": ["melt and quench on a learned NEP in LAMMPS, and an anneal on PET-MAD-S 1.6, 6 runs (100 atoms): 1,169 to 1,546 s each on 4 vCPUs (AMD EPYC).", "r²SCAN+rVV10 relaxation in VASP, 6 runs (100 atoms): 440 to 2,478 s each on 16 vCPUs (AMD EPYC, Intel Xeon).", "r²SCAN response to a field in VASP, with no result, 3 runs: 59 to 77 s each on 16 vCPUs (Intel Xeon).", "r²SCAN+rVV10 elastic constants in VASP, 6 runs (100 atoms): 859 to 1,202 s each on 16 vCPUs (Intel Xeon).", "HSE06 levels in VASP, 4 runs (100 atoms): 180 to 220 s each on 16 vCPUs (AMD EPYC, Intel Xeon).", "r²SCAN optical spectrum in VASP, 4 runs (100 atoms): 360 to 454 s each on 16 vCPUs (Intel Xeon).", "r²SCAN response to a field in VASP (100 atoms): 2,493 s on 16 vCPUs (Intel Xeon).", "r²SCAN+rVV10 force constants in VASP (100 atoms): 424 s on 16 vCPUs (Intel Xeon)."]}